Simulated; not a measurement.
{"formula": "LaTa4N6", "space_group": "Cmcm", "property": "Bader charges", "method": {"name": "r²SCAN, with Bader's analysis of the density", "program": "our DFT code", "known_error": "In our tests on over 100 crystals, our DFT code's and VASP's mean charges of an element differed by 0.01 e in the median, and by about 0.3 e at most, in perchlorates, where our DFT code's match a calculation with all the electrons."}, "notes": ["Sites are numbered by element in the order of the structure's list, and are given only where an element's atoms differ by 0.05 e or more.", "A Bader charge is not an oxidation state: in a salt it's usually smaller, and in an alloy it also counts how the atoms share the space.", "Our own script averages the atoms' charges, and gives any maximum of the density on a bond between two like atoms of a non-metal or metalloid to those atoms.", "Electrons between the atoms, as in an electride, count as an atom's unless the density has a maximum there.", "The values leave out spin–orbit coupling."], "values": {"mean_charges_e": {"La": 1.88, "Ta": 2.15, "N": -1.75}, "charges_of_unlike_sites_e": {"Ta1": 2.35, "Ta2": 1.96, "N1": -1.85, "N2": -1.59, "N3": -1.84, "N4": -1.69}, "mean_basin_volumes_Å3": {"La": 16.5, "Ta": 10.7, "N": 11.6}}, "structure": {"cell": {"a": 3.164, "b": 10.318, "c": 15.816}, "sites": [["La", "4c", 0, 0.1528, 0.25], ["Ta", "8f", 0, 0.1035, 0.6283], ["Ta", "8f", 0, 0.3519, 0.5418], ["N", "4a", 0, 0, 0], ["N", "4c", 0, 0.8461, 0.25], ["N", "8f", 0, 0.265, 0.0925], ["N", "8f", 0, 0.4684, 0.6507]], "relaxed_in": "r²SCAN", "starting_structure": "a calculated one from the Alexandria database"}, "ground_state": {"method": "r²SCAN", "program": "our DFT code", "energy_above_hull_meV_per_atom": 78, "magnetic_order": "none"}, "run_times": {"this_property": ["Our DFT code, r²SCAN single point with Bader charges (22 atoms, 384 k-points): 25 s on 16 vCPUs (AMD EPYC)."]}}